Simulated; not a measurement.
{"formula": "BaAgFeF7", "space_group": "Cc", "property": "electric field gradients and quadrupole couplings", "method": {"name": "r²SCAN+U (U = 2.5 eV on Fe)", "program": "dft", "known_error": "In our tests on 74 crystals, none a known magnet or with a U, 83 quadrupole couplings lay typically 10% from the measured ones, but small ones can be far off, and in four salts with nearly degenerate d orbitals Fe's Mössbauer splittings were mostly 1.6 to 3 times too large."}, "notes": ["The gradients are for atoms at rest. Vzz is the tensor's principal value of largest size. A coupling is the size of eQVzz/h, for the isotope's tabulated quadrupole moment Q (Stone, IAEA, INDC(NDS)-0833, 2021). A site's number counts its element's sites in the structure's order.", "The gradients are those of the magnetic state, whose order, uneven filling of the orbitals or slight distortion can give a site a gradient or an asymmetry that the structure's symmetry forbids. Where it makes a site's atoms differ, the largest is given. An NQR line leaves out the hyperfine field of that order, which would split it.", "The remaining notes are on the crystal's structure and ground state.", "r²SCAN+U can choose the wrong magnetic order, or give one to a crystal that really has none."], "caution": "Some of these results are doubtful; see the notes after them.", "structure": {"cell": {"a": 10.992, "b": 10.439, "c": 5.731, "beta": 118.89}, "sites": [["Ag", "4a", 0, 0.088, 0], ["Ba", "4a", 0.1843, 0.3223, 0.6412], ["Fe", "4a", 0.3755, 0.1122, 0.2652], ["F", "4a", 0.0559, 0.4578, 0.9044], ["F", "4a", 0.0804, 0.0882, 0.4799], ["F", "4a", 0.188, 0.188, 0.0879], ["F", "4a", 0.316, 0.0087, 0.9438], ["F", "4a", 0.3187, 0.4859, 0.4728], ["F", "4a", 0.4248, 0.2284, 0.5658], ["F", "4a", 0.4237, 0.2432, 0.0918]], "relaxed_in": "r²SCAN+U (U = 2.5 eV on Fe)", "starting_structure": "a calculated one from the Open Quantum Materials Database"}, "values": {"sites": {"Ag": {"Vzz_1e21_V_per_m2": -17.0, "asymmetry": 0.08}, "Ba": {"Vzz_1e21_V_per_m2": -11.5, "asymmetry": 0.4, "Vzz_axis": "at 16° to its shortest bond (to F)", "isotope": "137Ba", "quadrupole_coupling_size_MHz": 65.5, "highest_NQR_line_MHz": 33.6}, "Fe": {"Vzz_1e21_V_per_m2": 2.59, "asymmetry": 0.07}, "F1": {"Vzz_1e21_V_per_m2": 6.27, "asymmetry": 0.34}, "F2": {"Vzz_1e21_V_per_m2": 13.2, "asymmetry": 0.32}, "F3": {"Vzz_1e21_V_per_m2": 8.52, "asymmetry": 0.48}, "F4": {"Vzz_1e21_V_per_m2": 10.6, "asymmetry": 0.08}, "F5": {"Vzz_1e21_V_per_m2": 11.1, "asymmetry": 0.14}, "F6": {"Vzz_1e21_V_per_m2": 5.97, "asymmetry": 0.91}, "F7": {"Vzz_1e21_V_per_m2": 4.95, "asymmetry": 0.09}}}, "ground_state": {"method": "r²SCAN+U", "program": "dft", "energy_above_hull_meV_per_atom": 24, "magnetic_order": "antiferromagnetic"}, "notes_on_the_results": {"notes": ["Where the asymmetry is near 1, Vzz's sign and axis say little.", "The remaining notes are on the crystal's structure and ground state.", "The crystal's relaxation moved far from the starting structure.", "The crystal has moments on Ag, which has no U, and in our tests on such compounds the gap in r²SCAN+U was typically a third of HSE06's."]}, "run_times": {"this_property": ["r²SCAN+U single point with electric field gradients (40 atoms, 72 k-points, spin-polarised): 2.2 min on 16 vCPUs (AMD EPYC)."]}}